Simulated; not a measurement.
{"formula": "ZrMn6Ga6", "space_group": "Imm2", "property": "magnetic ground state among collinear orders", "method": {"name": "r²SCAN", "program": "dft", "known_error": "On metals of V to Ni other than oxides and halides in our tests, it told rightly whether a magnet has a net moment or is an antiferromagnet in 82 of 96, made strong magnets' net moments 14% too large on average, and gave moments to 13 of 22 that have no magnetic order. Its competing phases and elements may have used any of our builds. Put on one zero, their energies agreed within 0.13 meV per atom in nine of ten, but about one magnetic run in fifty ended in another state."}, "notes": ["The moments are spins alone, and a site's is that within a sphere whose radius is about 0.4 of its atom's shortest bond.", "A label such as Mn1 counts that element's sites, in the structure's order.", "Plain r²SCAN's moments in the antiferromagnetic metals that we tested were about right where the measured ones are large, but 1 to 2 μB too high where those are about 2 μB or less. Plain r²SCAN also gives moments, small or large, to many metals that have no magnetic order.", "r²SCAN's large moments on Mn made several metals' volumes over 5% too large in our tests."], "caution": "Some of these results are doubtful; see the notes after them.", "values": {"magnetic_order": "antiferromagnetic", "kind_of_order_is_decided_in_this_method": true, "net_moment_μB_per_formula_unit": 0.0, "site_moments_μB": {"Zr": [0.14, -0.14], "Mn1": [3.01, -3.01], "Mn2": [3.26, -3.26], "Ga1": [0.04, -0.04], "Ga3": [0.05, -0.05]}, "list_of_orders": [{"order": "the ground state's order (spins opposed in half of the Mn1–Mn2 pairs at 2.55 Å, all of the Mn2–Mn2 pairs at 2.56 Å, none at 4.26 Å and none at 4.41 Å)", "energy_meV_per_magnetic_atom": -70}, {"order": "spins opposed in half of the Mn1–Mn2 pairs at 2.55 Å, none of the Mn2–Mn2 pairs at 2.56 Å, all at 4.26 Å and all at 4.41 Å", "energy_meV_per_magnetic_atom": -29}, {"order": "spins opposed in half of the Mn1–Mn2 pairs at 2.55 Å, none of the Mn2–Mn2 pairs at 2.56 Å, none at 4.26 Å and all at 4.41 Å", "energy_meV_per_magnetic_atom": -29}, {"order": "spins opposed in all of the Mn1–Mn2 pairs at 2.55 Å, none of the Mn2–Mn2 pairs at 2.56 Å, none at 4.26 Å and none at 4.41 Å", "energy_meV_per_magnetic_atom": -1.4}, {"order": "parallel spins", "energy_meV_per_magnetic_atom": 0}]}, "structure": {"cell": {"a": 8.488, "b": 8.919, "c": 5.186}, "sites": [["Zr", "2a", 0, 0, 0], ["Mn", "4c", 0.2468, 0, 0.4933], ["Mn", "8e", 0.2453, 0.2535, 0.228], ["Ga", "4c", 0.3412, 0, 0.0095], ["Ga", "4d", 0, 0.1648, 0.4872], ["Ga", "4d", 0, 0.3437, 0.9578]], "relaxed_in": "r²SCAN", "starting_structure": "a calculated one from the Open Quantum Materials Database"}, "ground_state": {"method": "r²SCAN", "program": "dft", "energy_above_hull_meV_per_atom": 43}, "notes_on_the_results": {"notes": ["By their coarse meshes of k-points, the list's energies can be several meV off.", "The crystal's relaxation began in space group Immm with 13 atoms in the primitive cell, and didn't keep that symmetry.", "Spins are opposed in all of the Mn1–Mn2 pairs at 2.51 Å and in all of the Mn2–Mn2 pairs at 2.59 Å. The spins form (001) layers 1.2 to 1.4 Å apart, two up and two down.", "This is the lowest state found from 19 collinear starts. The list's distances and energies, per Mn, are from rougher runs with fewer k-points, on the structure relaxed from parallel spins. With the two compared states relaxed and with the full k-points, this state lies 122 meV per Mn below parallel spins. The list leaves out further states, from −16.8 up."]}}